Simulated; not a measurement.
{"formula": "Ba3(BO3)2", "space_group": "R-3c", "property": "surface energy and band edges", "of": {"face": "(0 0 0 1)", "termination": "BO3, with 3 Ba at 0.41 Å beneath it as cut"}, "method": {"name": "r²SCAN on a slab, with HSE06 for the band edges that are marked so", "program": "dft", "known_error": "In our tests on ten faces, ionisation energies were on average 0.4 eV off in HSE06 and 0.8 in r²SCAN, and up to 1.1 and 1.7 too low (MgO), and seven faces' affinities 0.3 and 0.4 eV off on average, and up to 0.9 and 1.2; the surface energy is untested."}, "notes": ["The band edges are the crystal's own, and leave out the face's states in the gap.", "The cut breaks 15.3 Ba–O (2.67 to 3.16 Å) bonds per nm², for the two new faces together.", "The slab is bare and stoichiometric. A learned potential (PET-OMat) chose its cut and starting positions, from which r²SCAN relaxed it, with its middle held. A reconstruction may have been missed.", "The remaining notes are on the crystal's structure and ground state.", "The gap in r²SCAN is typically 20 to 30% too narrow, by our tests."], "caution": "The crystal's structure or ground state is in some doubt; see the notes after the results.", "values": {"surface_energy_J_per_m2": 0.45, "ionisation_energy_eV": 4.37, "electron_affinity_eV": -0.56, "ionisation_energy_hse06_eV": 5.17, "electron_affinity_hse06_eV": -0.86, "filled_surface_states_above_valence_top_eV": 0.29, "tensile_surface_stress_averaged_over_directions_N_per_m": 0.0, "outer_atoms_move_out_from_slab_middle_A": {"O": -0.25, "B": -0.25}}, "structure": {"cell": {"a": 9.518, "c": 13.515}, "sites": [["Ba", "18e", 0.3487, 0, 0.25], ["B", "12c", 0, 0, 0.114], ["O", "36f", 0.0059, 0.1491, 0.3864]], "relaxed_in": "r²SCAN", "starting_structure": "a calculated one from the Materials Project", "slab": {"atoms": 110, "thickness_A": 22.5, "surface_cell": {"a": 9.52, "b": 9.52, "gamma": 120.0}}}, "ground_state": {"method": "r²SCAN", "program": "dft", "energy_above_hull_meV_per_atom": 7, "magnetic_order": "none"}, "notes_on_the_results": {"notes": ["The slab's lowest empty level lies 1.0 eV below the crystal's conduction band. It isn't counted as a state of the face, since it is bound by under 0.7 eV, if at all, and so probably spreads into the vacuum.", "The remaining notes are on the crystal's structure and ground state.", "The crystal lies 7 meV per atom above another structure of this formula, one from our own calculations in space group C2/c."]}, "run_times": {"this_property": ["The learned potential PET-OMat, first guess at the structure, which DFT may not use (22 atoms): 9 s on 4 vCPUs (Intel Xeon).", "The learned potential PET-OMat, screening and relaxations of candidate slabs, 3 runs (at most 128 atoms): from 2.5 min (1 face) to 10 min (12 faces) on 16 vCPUs (AMD EPYC), summing to 15 min.", "r²SCAN relaxation in a fixed cell, 6 runs (cell with vacuum): from 23 s (66 atoms, 4 k-points, 7 steps) to 50 s (110 atoms, 4 k-points, 8 steps) on 16 vCPUs (AMD EPYC), summing to 3.4 min.", "r²SCAN single point, 8 runs (cell with vacuum): from 10 s (44 atoms, 4 k-points) to 35 s (110 atoms, 9 k-points) on 16 vCPUs (AMD EPYC), summing to 2.6 min.", "r²SCAN single point, 4 runs: from 12 s (22 atoms, 54 k-points) to 27 s (44 atoms, 4 k-points, cell with vacuum) on 4 vCPUs (AMD EPYC), summing to 66 s.", "r²SCAN single point with band energies, 3 runs (9 k-points, cell with vacuum): from 50 s (66 atoms, bands at 14 k-points) to 51 s (66 atoms, bands at 20 k-points) on 16 vCPUs, summing to 2.5 min.", "r²SCAN single point with band energies (22 atoms, 3×3×3 k-mesh, bands at 1 k-point): 11 s on 4 vCPUs (AMD EPYC).", "HSE06 single point with band energies (22 atoms, 3×3×3 k-mesh, bands at 3 k-points): 27 s on 16 vCPUs (AMD EPYC).", "HSE06 single point, 3 runs (4 k-points, cell with vacuum): from 37 s to 52 s (both of those: 44 atoms) on 16 vCPUs (AMD EPYC), summing to 2.3 min.", "Together these used 7.2 vCPU-hours.", "These runs were for 3 cuts of its faces together."]}}